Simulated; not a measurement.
{"fragment": "iPr-dad", "formula": "C8H16N2", "abbreviations": {"iPr-dad": "1,4-diisopropyl-1,4-diazabutadiene, C8H16N2"}, "face": "CoAl(110)", "about": "Part of a network of reactions for the thermal atomic layer deposition of CoAl on itself. The slab was cut from the crystal at rev-vdW-DF2's lattice (a = 2.839 Å), and is 6.2 Å thick, with its lowest 50% of atoms held and Al and Co outermost. It's the face that NiAl and RhAl have lowest in rev-vdW-DF2, and its surface energy is 5% above that of CoAl's own lowest, (210), at the middle of the film's range of chemical potentials. In rev-vdW-DF2's tests of this slab with Cl, CO and an adatom, a finer k-mesh than the energies' moved an energy of adsorption by up to 0.02 eV (0.8%), a wider cell (where the site was the same) by 0.006 eV (0.3%), and more held layers by 0.04 eV (1.9%), where the percentages are of those energies' mean size. The clean slab has no moment in rev-vdW-DF2, but r²SCAN+rVV10 has a magnetic state that is 41 meV an atom lower, which isn't used.", "method": "Plane-wave PAW DFT. rev-vdW-DF2 made the structures and vibrations, from starts that learned potentials proposed, and r²SCAN+rVV10, optB88-vdW and RPBE are single points on those structures. optB88-vdW is close kin to rev-vdW-DF2, so their agreement shows little, and RPBE has no dispersion, so it binds large fragments too weakly. A star marks what is adsorbed. Each fragment is alone in its cell on a clean face, where a film that grows is crowded and rough. Energies are electronic, with no zero-point energy unless they say so. The slab is Al56Co56, with its lowest 56 atoms held, in a cell of 1.60 nm² by 25 Å, with a dipole correction. Its k-mesh is 2×2 shifted for structures and 2×2 shifted for energies, which are extrapolated from a Gaussian smearing of 0.2 eV. Each energy had a search for lower electronic states. rev-vdW-DF2's also tested for a magnet, and the other methods have spin only where it found one. Free molecules and solids were relaxed in rev-vdW-DF2 too, in cells and meshes of their own, and each method has one cutoff for them and the slab. Atoms count as bonded within 1.22 times the sum of their covalent radii plus 0.1 Å, and hollows of different stacking aren't told apart. Wavenumbers are with the slab held still, so by the reduced mass the stretch of a bond to one of its atoms is too low, by up to about half where that atom is much the lighter.", "search": "The learned potential PET-MAD relaxed 112 starts, which were made by docking it at random sites. It then tried 96 changes to the lowest. Another learned potential relaxed 144 more starts. DFT relaxed 4 of the proposed structures.", "known_errors": ["Against 9 binding energies of H, O and small molecules on Ru, Rh and Ir, derived from measurements, the mean absolute error was 0.33 eV (29% of the mean size) in rev-vdW-DF2, 0.49 (43%) in r²SCAN+rVV10, 0.33 (29%) in optB88-vdW and 0.29 (25%) in RPBE. In rev-vdW-DF2, all of them were too strong. RPBE's error is mostly that of NH₃ and two alkanes, which it binds too weakly or not at all. In rev-vdW-DF2, 7 differences between them of over 0.2 eV (0.61 on average) were 25% off, and 100% had the right sign. So rev-vdW-DF2 missed our pass mark (0.2 eV and 25%, with differences under 50% off and 85% right in sign). Trends between faces are barely tested. No measured case had a halogen, a precursor or a large ligand, or was on Mo or a compound.", "A random 75 early fragments were searched again, about three times as hard and from another seed. In rev-vdW-DF2 that found a state over 0.1 eV lower (3% of a mean formation energy) in 6 of them, by at most 0.8 eV. The larger ones among them had had about 50 to 65 starts on PET-MAD, where later ones have 112."], "first_starts_that_became_something_else_on_PET-MAD": {"CH3CH(CH3)NCHCNCH(CH3)CH3* + H*": 4}, "adsorption_energy_eV": {"reaction": "iPr-dad(g) → iPr-dad*", "rev-vdW-DF2": -3.23, "r²SCAN+rVV10": -3.58, "optB88-vdW": -3.19, "RPBE": -0.92, "range": "2.66 eV, 97% of their mean size (0.39 eV without RPBE)", "signs": "agree"}, "formation_energy_eV": {"reaction": "8 CH4(g) + 2 NH3(g) → iPr-dad* + 11 H2(g)", "rev-vdW-DF2": 5.06, "r²SCAN+rVV10": 5.82, "optB88-vdW": 5.0, "RPBE": 8.68, "range": "3.68 eV, 60% of their mean size (0.82 eV without RPBE)", "signs": "agree"}, "desorption": {"about": "Whole, by detailed balance with an ideal gas, assuming that every collision sticks with no barrier, on 15 sites a nm². It may react sooner. The adsorbate's atoms vibrate harmonically on a rigid slab, with imaginary modes and those under 50 cm⁻¹ raised to that, which understates the entropy of what is loosely bound.", "°C": [200, 300, 400], "rev-vdW-DF2_zero_point_change_on_adsorbing_eV": -0.0, "free_energy_of_adsorption_at_10_Pa_eV": {"rev-vdW-DF2": [-1.68, -1.35, -1.03], "r²SCAN+rVV10": [-2.03, -1.7, -1.38], "optB88-vdW": [-1.64, -1.31, -0.99], "RPBE": [0.63, 0.96, 1.28]}, "log10_rate_constant_per_s": {"rev-vdW-DF2": [-14.0, -8.1, -4.0], "r²SCAN+rVV10": [-17.8, -11.2, -6.6], "optB88-vdW": [-13.6, -7.8, -3.7], "RPBE": [10.6, 12.2, 13.3], "range": [28.4, 23.4, 19.9], "range_without_RPBE": [4.2, 3.4, 2.9]}}, "in_rev-vdW-DF2": {"bonded": "N to 1 Al and 1 Co (×2); C to 1 Co (×2)", "bonds_to_the_slab_Å": {"N11–Al(s)": [1.98], "N11–Co(s)": [2.05], "C12–Co(s)": [2.0], "C14–Co(s)": [2.0], "N16–Al(s)": [1.98], "N16–Co(s)": [2.05]}, "own_bonds_Å": {"C1–C5": 1.52, "C5–C7": 1.53, "C5–N11": 1.5, "N11–C12": 1.44, "C12–C14": 1.47, "C14–N16": 1.44, "N16–C17": 1.5, "C17–C19": 1.53, "C17–C23": 1.52}, "bader_charge_e": -1.63, "bader_charges_e": {"C1": 0.01, "C5": 0.32, "C7": 0.02, "N11": -1.24, "C12": 0.09, "C14": 0.09, "N16": -1.24, "C17": 0.32, "C19": 0.02, "C23": 0.01}, "work_function_eV": {"clean": 5.01, "with_it": 4.26}, "d_band_centre_of_the_bonded_atoms_when_clean_eV": -0.72, "largest_move_of_a_slab_atom_Å": 0.16, "wavenumbers_cm-1": "61 67 80 82 88 109 177 197 204 225 227 240 246 259 286 313 392 395 410 450 518 521 541 618 657 794 802 822 891 897 902 917 921 925 964 1007 1009 1094 1105 1106 1117 1120 1149 1150 1218 1271 1291 1292 1322 1323 1341 1342 1359 1361 1426 1427 1431 1432 1441 1444 1449 1451 2876 2878 2879 2881 2929 2930 2934 2935 2995 2995 2999 3000 3008 3008 3012 3013", "poses_and_their_eV_above_it_on_the_structures_mesh": [["N to 1 Al and 1 Co (×2); C to 1 Co (×2)", 0.0], ["N to 1 Al and 1 Co (×2); C to 1 Al and 1 Co; C to 1 Co", 0.12], ["N to 1 Al and 1 Co (×2); C to 1 Co; C to 1 Al and 1 Co", 0.12], ["N to 1 Al and 1 Co; C to 1 Co; C to 1 Al and 1 Co; N to 2 Al and 1 Co", 0.47]], "structure_Å": "C1 0.00 0.00 3.41; H2 0.32 0.77 2.69; H3 -1.04 0.21 3.71; H4 0.63 0.09 4.31; C5 0.15 -1.39 2.81; H6 1.21 -1.54 2.53; C7 -0.24 -2.49 3.81; H8 0.39 -2.42 4.71; H9 -1.29 -2.39 4.12; H10 -0.10 -3.49 3.36; N11 -0.61 -1.58 1.53; C12 -2.04 -1.41 1.58; H13 -2.40 -0.52 2.13; C14 -2.93 -2.58 1.58; H15 -2.57 -3.47 2.13; N16 -4.37 -2.42 1.53; C17 -5.12 -2.60 2.81; H18 -6.18 -2.46 2.53; C19 -4.74 -1.51 3.81; H20 -5.36 -1.58 4.71; H21 -4.88 -0.51 3.36; H22 -3.69 -1.61 4.12; C23 -4.97 -4.00 3.41; H24 -3.93 -4.20 3.72; H25 -5.28 -4.77 2.69; H26 -5.60 -4.09 4.31; Al(s) -0.10 -2.89 0.13; Co(s) -0.26 -0.40 -0.10; Co(s) -2.49 -2.00 -0.28; Al(s) -4.87 -1.11 0.13; Co(s) -4.71 -3.60 -0.10"}, "run_times": ["a search for a fragment's poses with the learned potential PET-MAD (138 atoms): 762 s on 16 vCPUs (AMD EPYC).", "relaxations with a learned potential, and not DFT (138 atoms): 34 s on one shared H100.", "rev-vdW-DF2 relaxation of a slab, 5 runs (112 to 138 atoms): 90 to 233 s each on 16 vCPUs (AMD EPYC, Intel Xeon).", "rev-vdW-DF2 single point on a slab, with a search for lower electronic states, 3 runs (112 to 138 atoms): 39 to 1,299 s each on 16 vCPUs (AMD EPYC).", "r²SCAN+rVV10 single point on a slab, with a search for lower electronic states, 2 runs (112 to 138 atoms): 137 to 229 s each on 16 vCPUs (AMD EPYC).", "optB88-vdW single point on a slab, with a search for lower electronic states, 2 runs (112 to 138 atoms): 44 to 59 s each on 16 vCPUs (AMD EPYC).", "RPBE single point on a slab, with a search for lower electronic states, 2 runs (112 to 138 atoms): 37 to 102 s each on 16 vCPUs (AMD EPYC, Intel Xeon).", "rev-vdW-DF2 force constants of an adsorbate by finite differences in the DFT code, 5 runs (138 atoms): 730 to 3,183 s each on 16 vCPUs (AMD EPYC, Intel Xeon)."]}